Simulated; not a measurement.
{"formula": "W5Si3", "space_group": "I4/mcm", "property": "dilute substitutional solute", "of": {"solute": "Mn"}, "method": {"name": "r²SCAN supercell, relaxed in a fixed cell and corrected for its strain", "program": "dft", "known_error": "In pure non-magnetic metals, plain r²SCAN missed 22 measured heats of solution by 0.13 eV on average and up to 0.5, 32 changes of volume by 0.6 Å³ and up to 3.8, with transition metals' the worst, and 18 bindings with a vacancy by 0.07 eV and up to 0.2, and all three heats at saturation were 0.3 to 0.7 eV too high; no compound was checked."}, "notes": ["One atom of Mn took the place of one of W or Si in a supercell of 48 atoms that repeats every 9.6 Å, and the atoms were relaxed in the fixed cell. Each of four unlike sites was calculated.", "No site between the atoms was calculated. Each relaxation kept its starting symmetry, so a lower form with less would have been missed. Zero-point motion and the entropy of vibrations are left out.", "An element's sites are numbered in the order in which the structure lists them.", "The values leave out spin–orbit coupling."], "structure": {"cell": {"a": 9.618, "c": 4.941}, "sites": [["W", "4b", 0, 0.5, 0.25], ["W", "16k", 0.0755, 0.2236, 0], ["Si", "4a", 0, 0, 0.25], ["Si", "8h", 0.1678, 0.6678, 0]], "relaxed_in": "r²SCAN", "starting_structure": "a calculated one from the Materials Project"}, "values": {"replaces": "W", "site": ["W", "4b", 0, 0.5, 0.25], "heat_of_solution_from_its_element_eV": -0.39, "chemical_potential_of_the_replaced_atom_for_that_heat_from_its_element_eV": 0.0, "heat_of_solution_at_saturation_eV": -0.07, "change_of_volume_Å3_per_solute_atom": -3.4, "solute_moment_μB": 2.7}, "ground_state": {"method": "r²SCAN", "program": "dft", "energy_above_hull_meV_per_atom": 20, "magnetic_order": "none"}, "notes_on_the_results": {"notes": ["Its heat of solution on W1 is −0.39 eV, counted from antiferromagnetic δ-Mn (space group Im-3m, lower in r²SCAN than its usual form), so dissolving it gives off heat. That is for the growth of the host that favours the solute most, with a chemical potential, counted from the element at 0 K, of 0.00 eV for W, in equilibrium with solid W₃Si₄ from Alexandria. It would be −0.20 eV on W2, 0.07 eV on Si1 and 0.14 eV on Si2, in the growth that favours each. At saturation the heat on W1 is −0.07 eV, with chemical potentials, counted from the elements at 0 K, of −0.32 eV for Mn and 0.00 eV for W, in equilibrium with solid Mn₅Si₃ from the Materials Project. With little or no cost even then, it may dissolve far beyond the dilute limit, or form a compound that isn't listed. The host lies 20 meV per atom above its competing phases, which set the chemical potentials. Its own atoms' are on average that much higher, and one element's may be several times that, which would shift the heats.", "Relaxing moves the nearest atoms: 2 W by 0.04 Å inwards on average; 4 Si by 0.07 Å inwards on average. By the cell's stress and the host's bulk modulus, each atom of Mn would shrink the crystal by 3.4 Å³, or 24% of a mean atom's volume. For the fixed cell's strain, 0.01 eV has been taken off its energy there. The Mn has a moment of 2.66 μB. A real solute's may fluctuate or be screened, which this calculation can't show, and its size and heat depend on it. The cell has a net moment of 2.62 μB, along the solute's."]}, "run_times": {"this_property": ["Choice of a supercell: 3 s on 16 vCPUs (AMD EPYC).", "r²SCAN single point, 11 runs: from 28 s (48 atoms, 3×3×3 k-mesh, spin-polarised) to 3.7 min (48 atoms, 200 k-points, spin-polarised) on 16 vCPUs (AMD EPYC), summing to 17 min.", "r²SCAN relaxation in a fixed cell, 12 runs (48 atoms, 3×3×3 k-mesh): from 22 s (4 steps) to 86 s (spin-polarised, 5 steps) on 16 vCPUs (AMD EPYC), summing to 9.0 min.", "Together these used 7.0 vCPU-hours.", "Its runs, timed or not, include those on the perfect crystal, but not any shared ones behind its elements' energies and its competing phases."]}}